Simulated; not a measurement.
{"formula": "MoRu6Ga5", "space_group": "Immm", "property": "plasma frequency and Fermi velocity", "method": {"name": "r²SCAN", "program": "The DFT code and BoltzTraP2 26.3.1", "known_error": "In our tests on 28 metals, its plasma frequencies missed the measured ones by 13% in the median and were mostly too high, most of all in the magnets Fe and FeSn, at 1.7 and 2.6 times the measured."}, "notes": ["BoltzTraP2 interpolated the bands from 1455 irreducible k-points. The sums over the Fermi surface are at 300 K, without spin–orbit coupling. The plasma frequency is Drude's, unscreened. All electrons are taken to have one mean free path λ, which isn't calculated. Correlations that make electrons heavier are left out."], "values": {"plasma_frequency_eV": 3.64, "rms_fermi_velocity_1e5_m_per_s": 4.98, "resistivity_times_mean_free_path_1e-16_ohm_m2": 19.5, "lowest_plasma_frequency_eV": 2.73, "highest_plasma_frequency_eV": 4.33, "resistivity_times_mean_free_path_along_best_axis_1e-16_ohm_m2": 13.6, "resistivity_times_mean_free_path_along_worst_axis_1e-16_ohm_m2": 32.3}, "structure": {"cell": {"a": 4.272, "b": 6.019, "c": 12.767}, "sites": [["Mo", "2a", 0, 0, 0], ["Ru", "4h", 0, 0.2448, 0.5], ["Ru", "8l", 0, 0.2527, 0.1675], ["Ga", "2d", 0.5, 0, 0.5], ["Ga", "4i", 0, 0, 0.3313], ["Ga", "4j", 0.5, 0, 0.1621]], "relaxed_in": "r²SCAN", "starting_structure": "a calculated one from the Alexandria database"}, "ground_state": {"method": "r²SCAN", "program": "dft", "energy_above_hull_meV_per_atom": 0, "magnetic_order": "none"}, "notes_on_the_results": {"notes": ["The plasma frequency is 4.33 eV along a, 3.67 along b and 2.73 along c, with a root mean square of 3.64. On their own k-mesh, these sums have 0.28 states per eV and atom at the Fermi level.", "The resistivity times λ is 13.6 × 10⁻¹⁶ Ω m² along a, 20.2 along b and 32.3 along c, with a harmonic mean of 19.5."]}, "run_times": {"this_property": ["r²SCAN single point with band energies, 8 runs (12 atoms, 243 k-points): from 11 s (bands at 93 k-points) to 23 s (bands at 728 k-points) on 16 vCPUs (AMD EPYC), summing to 2.5 min.", "BoltzTraP2, band interpolation and Boltzmann transport, 4 runs (12 atoms): from 5 s (7 bands, 93 irreducible k-points) to 14 s (8 bands, 1,455 irreducible k-points) on 4 vCPUs (AMD EPYC), summing to 30 s.", "Together these used 42 vCPU-minutes."]}}